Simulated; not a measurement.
{"film": "amorphous InGaZnO₄ of low density (5.53 g/cm³)", "defect": "one or two trapped holes", "series": "Trapped holes in amorphous InGaZnO₄ of low density (5.53 g/cm³), from site to site", "method": "Plane-wave PAW DFT in our DFT code, at the one k-point (¼, ¼, ¼) and at the film's own fixed lattice. r²SCAN found the structures, with the middle of a smooth cutoff at 330 eV in the searches and then at 540 eV. HSE06, DD-PBE0 and HISS are single points at those structures, at 510 eV. DD-PBE0 has 1/ε∞ = 0.292 of exact exchange, by the film's calculated ε∞, and HISS is a double range-separated hybrid. An even number of electrons was relaxed without spin, and then tested for a lower magnetic state in r²SCAN, but not in the hybrids. \"HSE06, relaxed\" is no single point, but has each structure converged again in HSE06. At each charge DFT relaxed starting structures about the site. Where a first round of those gave a form of the wanted sort, with an even number of electrons, a learned potential proposed more. The lowest form of that sort was taken, which needn't be the lowest in the cell. Where hops were searched, it then settled, step by step, into any lower minimum that it reaches with its charge kept, either over less than 0.2 eV or, if that minimum is no hop away, by a way no higher than its lowest hop. The film wasn't annealed about it. No atom comes or goes, and charge 0 is the perfect film. At +2 two O are bonded, as a peroxide. The first starts lay within about 3.5 Å of the chosen O, and were followed wherever they relaxed to. At +1 one hole is trapped, within 4.2 Å of the chosen O, and may lie on other atoms. A single hole counts as trapped if two atoms have at least 0.45 of its spin in r²SCAN, by Hirshfeld's moments. r²SCAN tends to spread a hole, and to distort the film too little about it. It may find none where a hybrid would, and the hybrids' single points may bind one too weakly. That, or a missed form, would make the correlation energy U too low. So a hole was also relaxed in HSE06 directly, with the metals pushed back from one O near the defect, and the spin set there. It began from r²SCAN's lowest minimum, or from the form with no hole, and r²SCAN's starts may include its result. In \"HSE06, relaxed\", levels and comparisons between sites take the lower of the two forms, unless that hole went over 4.2 Å away. Where it's over 0.1 eV the lower, those comparisons leave out the other methods' values that involve this charge, as a film's means always do. They leave out those values in every method where HSE06's hole didn't stay at the defect, and r²SCAN's lies over 0.2 eV above one that spread or went elsewhere. A formation energy has the Fermi level at the same method's conduction edge and has Kumagai and Oba's correction for a charge's images. A level (q/q′) is the Fermi level at which those charges' lowest forms tie. Unless they say otherwise, levels are counted from the same method's conduction edge in the perfect cell, with its atoms at rest, so a positive one is in the band. The valence edge is that cell's highest filled level, and a level under it means that the holes would rather be in the band. Two charges' forms may lie at different places, and what is calculated from both then includes the energy of that move. The edges are from a 2×2×2 mesh through Γ. Electrons that spread over more than a quarter of the atoms are the band's, and give no value. Atoms' charges and spins, lengths and harmonic wavenumbers are r²SCAN's, the last with all but the defect's own atoms held. A free energy adds the ideal gases, those atoms' modes and an O₂'s spin states, less the chosen O's three modes for each O of the film that those atoms include or replace, and no other change in the film's vibrations or edges. To see whether the glass itself had relaxed, each of r²SCAN's forms was undone and relaxed, which can miss a gain. A form one hop away wasn't, and may include one. It's the end of a hop that was recorded, and others may end lower. In, Ga and Zn count as bonded to O, F or N within 2.65, 2.35 and 2.5 Å, and to Cl within 0.35 more. Two anions are bonded within 2.1 Å, or 2.3 with Cl. A metal's count of O leaves out an added O₂. Its bond to O is broken or made if it passes that length by 0.15 Å on both sides. Coordinates are in Å from the middle of the defect's anions, or from the O that has most of a lone hole, as are a form's distances to the chosen site and to other forms. The film's change leaves out any atom that is added or taken out, with its bonds.", "film's_making": "The film is modelled by 8 cubic, periodic and stoichiometric cells of 168 atoms, with no surface and no hydrogen of their own. A learned potential cooled each from a melt, at 10 K/ps from 1,900 to 700 K, in a swollen box that it then released, which left it less dense, with wider voids. r²SCAN relaxed the cells to zero pressure, though a cube keeps a shear stress of about 1 GPa, and aged them: it put a vacancy (neutral, and +2) or a proton at each O, or a hydride beside each metal atom, relaxed, undid that and relaxed again, and kept any form that was over 0.04 eV lower with no O–O or metal–metal bond. A wider search can still find lower ones. A sputtered or ALD film isn't made so, and its structure may differ.", "known_errors": "At 30 sites of ten such defects in three compositions, r²SCAN's search was repeated with up to twice the starts and other random shakes. Of their 55 forms, 51 kept their energy within 0.05 eV. The other four differed by 0.3 to 0.5 eV (20 to 35% of r²SCAN's mean gap), two each way, so a search can miss a lower form. In cells four times as large, relaxed again in r²SCAN at the lower cutoff and with no new search, 55 formation energies moved by 0.13 eV, and 39 levels by 0.12 (root mean squares; both about 9% of that gap). Those of charged added O, of two holes and of two trapped electrons moved by up to 0.5. One lone hole spread further there. At the same structures, 16 r²SCAN levels differed in VASP by 0.04 eV, and 47 formation energies by 0.08 (root mean squares; 3 and 6% of that gap). From each method's conduction edge, 27 two-electron levels of added O, and of N, F or Cl in an O's place, lay on average 0.60 eV higher in r²SCAN than in the RPA with G₀W₀'s edge, and 0.42 higher in HSE06 (20 and 14% of G₀W₀'s gap). DD-PBE0's and HISS's differed from the RPA's by 2 and 4% of it (root mean squares).", "lab_check": "No energy or level of this defect in an amorphous film was compared with a measurement, so those and their trends with composition are unchecked. We found no sound measured energy of a peroxide of In, Ga or Zn. In crystals, the enthalpies of making Li₂O₂, SrO₂ and BaO₂ from their metals' oxides and O₂ were compared with measured ones, at 298 K and with r²SCAN's harmonic modes. HSE06's were too high by 0.29 eV for each added O (a root mean square; 49% of their size), which misses our bar of 0.2 eV, DD-PBE0's by 49%, HISS's by 41% and r²SCAN's by 27%. HSE06's changes between metals were off by 17% of the measured changes, within our bar of 50%. In crystalline β-Ga₂O₃ a spin resonance is put down to a hole that traps itself on one O, though that is disputed. r²SCAN's search found none there, which is a miss. HSE06's direct relaxation was added after that, and so doesn't count, but traps one, with its level 0.14 eV (3% of the gap) over the valence edge. HSE06's gap of amorphous InGaZnO₄ is 21% under measured ones, and DD-PBE0's and HISS's are 8 to 9% over.", "cell": {"atoms": "In24 Ga24 Zn24 O96", "side_Å": 13.27, "film's_density_g/cm³": 5.53}, "site": "cell 6, site 103, an O that was chosen for having the largest share of its cell's highest filled level in r²SCAN", "that_O_in_the_perfect_film": {"its_metals_(and_how_many_O_each_has)": "Ga at 2.00 Å (5 O), Zn at 2.06 Å (5 O), In at 2.08 Å (6 O), In at 2.16 Å (6 O)", "Bader_charge_e": -1.29, "electron's_potential_energy_over_the_mean_at_O_eV": 0.63, "atoms_within_3.5_Å_of_it_xyz": "O 0.00 0.00 0.00; Ga 1.95 0.14 -0.44; Zn -0.60 1.15 -1.61; In -1.21 -1.28 1.10; In -0.09 1.56 1.49; O 2.03 1.17 1.15; O 1.39 1.27 -1.85; O 2.08 -1.76 -0.46; O -1.11 2.54 -0.06; O -2.42 0.60 1.37; O -2.08 0.07 -2.22; O -0.40 0.07 3.03; O 0.25 -2.48 1.95; O -2.06 -2.37 -0.47"}, "cell's_gap_eV": {"r²SCAN": 1.4, "HSE06": 2.57, "DD-PBE0": 3.68, "HISS": 3.44, "HSE06, relaxed": 2.65}, "calculated_static_permittivity_in_the_correction": 11.0, "charges": [{"charge": "+2", "starting_structures": "45, of which 3 shared their charge with a band, or had no bond to hold it", "it_is": "a peroxide ion", "bonds": ["O–O at 1.517 Å"], "its_anions": [{"atom": "O", "its_metals_(and_how_many_O_each_has)": "In at 2.18 Å (6 O), In at 2.23 Å (6 O)", "Bader_charge_e": -0.68}, {"atom": "O", "its_metals_(and_how_many_O_each_has)": "In at 2.08 Å (5 O), In at 2.52 Å (6 O)", "Bader_charge_e": -0.7}], "from_the_chosen_site_Å": 3.93, "film's_change": {"furthest_move": "O by 1.89 Å", "move_over_0.5_Å": "5 O, 1 Ga and 1 Zn", "bonds_broken": "2 In–O, 2 Ga–O and 1 Zn–O", "bonds_made": "2 In–O and 1 Ga–O"}, "atoms_within_3.5_Å_xyz": "O -0.24 0.43 -0.58; O 0.24 -0.43 0.58; In -0.94 1.76 1.00; In 1.86 -1.51 -0.15; In -2.19 -0.61 -0.90; O -2.57 0.46 0.95; O 1.60 -1.74 -2.25; O -2.32 -2.22 0.59; O 0.11 1.67 2.85; O -1.52 -2.21 -2.17; O 3.26 0.01 -1.15; Ga -2.64 -1.05 2.03", "its_own_atoms'_wavenumbers_cm⁻¹": [837, 475, 404, 333, 174, 131], "formation_energy_eV": {"r²SCAN": 3.35, "HSE06": 3.76, "DD-PBE0": 4.77, "HISS": 4.85, "HSE06, relaxed": 3.81}, "of_which_the_images'_correction_in_r²SCAN_eV": 0.39}, {"charge": "+1", "starting_structures": "11, of which 10 spread the hole over many atoms", "atoms_with_at_least_0.1_of_the_hole's_spin": [{"atom": "O", "its_metals_(and_how_many_O_each_has)": "In at 2.20 Å (6 O), In at 2.23 Å (6 O)", "Bader_charge_e": -0.72, "spin": 0.89}], "from_the_chosen_site_Å": 3.77, "film's_change": {"furthest_move": "O by 2.31 Å", "move_over_0.5_Å": "2 O", "bonds_broken": "2 In–O, 1 Ga–O and 1 Zn–O", "bonds_made": "2 In–O"}, "atoms_within_3.5_Å_xyz": "O 0.00 0.00 0.00; In -1.62 -1.47 0.22; In -0.10 0.74 2.10; O 1.36 -0.99 2.16; O -1.80 -0.50 2.14; O -2.50 -0.82 -1.56; O 0.25 2.72 1.47; O -2.54 2.08 -0.83; O -0.94 -3.10 -1.04; O 0.71 3.12 -1.38", "formation_energy_eV": {"r²SCAN": 1.75, "HSE06": 1.99, "DD-PBE0": 2.46, "HISS": 2.4, "HSE06, relaxed": 2.02}, "of_which_the_images'_correction_in_r²SCAN_eV": 0.09, "the_hole_as_it_relaxed_in_HSE06_directly,_with_that_method's_lengths_and_spins": {"atoms_with_at_least_0.1_of_the_hole's_spin": [{"atom": "O", "its_metals_(and_how_many_O_each_has)": "In at 2.15 Å (6 O), Zn at 2.20 Å (5 O), In at 2.27 Å (6 O), Ga at 2.31 Å (5 O)", "spin": 0.73}], "from_the_chosen_site_Å": 0.13, "from_the_other_charges'_forms_Å": {"+2": 4.1}, "film's_change": {"furthest_move": "Ga by 0.25 Å"}, "formation_energy_eV": {"HSE06, relaxed": 2.37}}}], "between_the_charges'_forms_in_r²SCAN_Å": {"+2 and +1": 1.6}, "levels_from_the_conduction_edge_eV": {"(+2/0)": {"r²SCAN": -1.67, "HSE06": -1.88, "DD-PBE0": -2.38, "HISS": -2.43, "HSE06, relaxed": -1.91}, "(+2/+1)": {"r²SCAN": -1.6, "HSE06": -1.77, "DD-PBE0": -2.31, "HISS": -2.45, "HSE06, relaxed": -1.8}, "(+1/0)": {"r²SCAN": -1.75, "HSE06": -1.99, "DD-PBE0": -2.46, "HISS": -2.4, "HSE06, relaxed": -2.02}}, "those_levels_over_the_valence_edge_eV": {"(+2/0)": {"r²SCAN": -0.28, "HSE06": 0.69, "DD-PBE0": 1.29, "HISS": 1.02, "HSE06, relaxed": 0.74}, "(+2/+1)": {"r²SCAN": -0.2, "HSE06": 0.79, "DD-PBE0": 1.37, "HISS": 0.99, "HSE06, relaxed": 0.85}, "(+1/0)": {"r²SCAN": -0.35, "HSE06": 0.58, "DD-PBE0": 1.22, "HISS": 1.04, "HSE06, relaxed": 0.63}}, "correlation_energy_U,_the_second_electron's_level_less_the_first's_eV": {"r²SCAN": -0.15, "HSE06": -0.22, "DD-PBE0": -0.15, "HISS": 0.04, "HSE06, relaxed": -0.22}, "notes": ["At charge +2, the film doesn't go back once the defect is undone, but in r²SCAN stays 0.47 eV over where it began.", "At charge +1, the film doesn't go back once the defect is undone, but in r²SCAN stays 0.68 eV over where it began.", "At charge +1, r²SCAN's search also reached a form that is 0.23 eV lower, but isn't counted, as it spreads its hole over many atoms.", "In r²SCAN the level (+2/0) is under the valence edge, so that charge's holes would rather be in the band.", "In r²SCAN the level (+2/+1) is under the valence edge, so that charge's holes would rather be in the band.", "In r²SCAN the level (+1/0) is under the valence edge, so that charge's holes would rather be in the band."], "note_on_the_runs": "A run of rough relaxations has up to four, with the time of all and the steps of the longest.", "run_times": ["rough r²SCAN relaxations of a search, in our DFT code, 31 runs (168 atoms): 96 to 2,173 s each on 4 vCPUs (AMD EPYC, Intel Xeon).", "relaxations with a learned potential, and not DFT (168 atoms): 6 s on one shared H100.", "r²SCAN relaxation and single point, in our DFT code, 5 runs (168 atoms): 168 to 1,500 s each on 8 vCPUs (AMD EPYC, Intel Xeon).", "single points in HSE06, DD-PBE0, HISS, with the search for lower states, in our DFT code, 2 runs (168 atoms): 48 to 117 s each on one H100.", "HSE06 relaxation and single point, in our DFT code, 3 runs (168 atoms): 27 to 83 s each on one H100.", "r²SCAN force constants by finite differences, in our DFT code, 2 runs (168 atoms): 278 to 538 s each on 8 vCPUs (Intel Xeon).", "rough r²SCAN relaxations of a search, in our DFT code (168 atoms): 55 s on 8 vCPUs (AMD EPYC).", "single points in HSE06, DD-PBE0, HISS, with the search for lower states, in our DFT code (168 atoms): 51 s on one H200.", "HSE06 relaxation and single point, in our DFT code (168 atoms): 20 s on one H200.", "single points in r²SCAN, HSE06, DD-PBE0, HISS, with the search for lower states, in our DFT code (168 atoms): 166 s on one H200.", "single points in HSE06, with the search for lower states, in our DFT code (168 atoms): 36 s on one H200."]}